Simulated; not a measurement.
{"formula": "BiBr", "space_group": "C2/m", "property": "spin–orbit splittings at the band edges", "method": {"name": "r²SCAN with spin–orbit coupling", "program": "dft", "known_error": "In our tests on 11 semiconductors with no atom heavier than tellurium, r²SCAN's split-off energies were typically 5% under the measured ones (in Carrier and Wei, arXiv:cond-mat/0403409), while its gaps are usually too narrow, and its spin splittings have had only one test against measurement (Sakano et al., arXiv:1205.3005)."}, "notes": ["The bands, and so the gap, were made self-consistent with spin–orbit coupling, with no atom moved.", "The remaining notes are on the crystal's structure and ground state.", "Without spin–orbit coupling, the gap in r²SCAN+rVV10 of a compound of Pb, Bi or Po can be far wider than the real one, as it is in PbTe and Bi₂Te₃.", "With spin–orbit coupling a gap in r²SCAN+rVV10 is usually too narrow, so it needn't be nearer the real one than the gap without."], "structure": {"cell": {"a": 13.512, "b": 4.234, "c": 20.27, "beta": 107.04}, "sites": [["Bi", "4i", 0.0757, 0, 0.3469], ["Bi", "4i", 0.17, 0, 0.9972], ["Bi", "4i", 0.1725, 0, 0.5031], ["Bi", "4i", 0.2074, 0, 0.1528], ["Br", "4i", 0.1364, 0, 0.8145], ["Br", "4i", 0.2972, 0, 0.6858], ["Br", "4i", 0.4443, 0, 0.3736], ["Br", "4i", 0.4486, 0, 0.8817]], "relaxed_in": "r²SCAN+rVV10", "starting_structure": "a measured one from the Crystallography Open Database"}, "values": {"r²SCAN_gap_without_the_coupling_eV": 0.76, "r²SCAN_gap_with_the_coupling_eV": 0.0}, "measured": ["The measured band gap is about 0.26 eV, which band bending by the tip may have widened, at 4.2 K, by scanning tunnelling spectroscopy, on a single crystal, taken here to be of the form with space group C2/m (Hossain et al., arXiv:2312.09487, 2023).", "A measured gap includes the effects of vibrations and of spin–orbit coupling, which usually narrow it, and an optical one is lower again by the exciton's binding. Where the gap is indirect, a value that isn't said to be direct or indirect may be the lowest direct gap.", "Measured: band gap 0.26 eV (4.2 K, scanning tunnelling spectroscopy away from step edges)."], "ground_state": {"method": "r²SCAN+rVV10", "program": "dft", "energy_above_hull_meV_per_atom": 13, "magnetic_order": "none"}, "notes_on_the_results": {"notes": ["With the coupling any gap is under 0.05 eV in this functional, so there are no band edges to tell of."]}, "run_times": {"this_property": ["r²SCAN single point (16 atoms, 24 k-points): 15 s on 4 vCPUs (AMD EPYC).", "r²SCAN single point (16 atoms, 90 k-points): 12 s on 16 vCPUs (AMD EPYC).", "r²SCAN single point with band energies (16 atoms, 24 k-points, bands at 68 k-points): 15 s on 16 vCPUs (AMD EPYC).", "r²SCAN single point with band energies, 2 runs (16 atoms, 24 k-points): 16 s (bands at 12 k-points) and 16 s (bands at 10 k-points) on 4 vCPUs (AMD EPYC).", "r²SCAN+SOC single point with band energies (16 atoms, 24 k-points, with a search for the band edges over many further k-points): 23 s on 16 vCPUs (AMD EPYC).", "Together these used 16 vCPU-minutes."]}}